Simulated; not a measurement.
{"formula": "MnIrPt14", "space_group": "Amm2", "property": "Mössbauer parameters", "of": {"nucleus": "193Ir"}, "method": {"name": "r²SCAN", "program": "dft", "known_error": "These runs use the DFT code's usual PAW data, as the ground state did."}, "notes": ["The hyperfine field rests on the calculated magnetic order, leaves out its orbital and dipolar parts, which can be as large, and isn't given as a value. It has hardly been tested at this nucleus, and may be several times off.", "Spin–orbit coupling is left out, which can move the gradients at and beside Ir and Pt. In our tests it moved some heavy elements' by next to nothing, and Bi's in Bi₂Se₃ by over half.", "The gradients are those of the magnetic state, whose order, uneven filling of the orbitals or slight distortion can give a site a gradient or an asymmetry that the structure's symmetry forbids.", "Where the asymmetry is near 1, the signs and Vzz's axis say little.", "The remaining notes are on the crystal's structure and ground state.", "r²SCAN can give a metal moments that are too large, or that the real one lacks, and can choose the wrong order."], "values": {"sites": {"Ir": {"isomer_shift_mm_per_s": -0.44, "quadrupole_splitting_mm_per_s": 1.25, "Vzz_1e21_V_per_m2": 7.25, "asymmetry": 0.86, "Vzz_axis": "along a", "contact_hyperfine_field_T": null}}}, "structure": {"cell": {"a": 9.191, "b": 5.531, "c": 9.56}, "sites": [["Mn", "2a", 0, 0, 0], ["Ir", "2a", 0, 0, 0.4992], ["Pt", "2b", 0.5, 0, 0.1656], ["Pt", "2b", 0.5, 0, 0.6659], ["Pt", "4c", 0.2474, 0, 0.8339], ["Pt", "4c", 0.2469, 0, 0.3339], ["Pt", "4d", 0, 0.2499, 0.7521], ["Pt", "4e", 0.5, 0.25, 0.9161], ["Pt", "8f", 0.2431, 0.25, 0.0819]], "relaxed_in": "r²SCAN", "starting_structure": "a calculated one from the Alexandria database"}, "ground_state": {"method": "r²SCAN", "program": "dft", "energy_above_hull_meV_per_atom": 59, "magnetic_order": "antiferromagnetic"}, "notes_on_the_results": {"notes": ["The parameters are for atoms at rest. Velocities are for the γ ray of 73 keV. The splitting has the sign of eQVzz, for the ground level's tabulated quadrupole moment Q of +751 mb (Stone, IAEA, INDC(NDS)-0833, 2021).", "At Ir the calculation gives a contact hyperfine field of size 29.5 T.", "By Löwdin's projections in the DFT code, Ir's d orbitals hold 7.95 electrons, and dxy + dx²−y² − (dxz + dyz)/2 − dz² is +0.19, with z along the axis of Vzz. These counts move charge from anions to cations, so they compare only between sites with like neighbours, and to about 0.03 electron. A positive imbalance makes Vzz more positive, but uneven p orbitals, which aren't counted, often outweigh it.", "The isomer shift is against Ir metal, from the density at the nucleus by a straight line that is fitted to the measured shifts of 7 sites. So few sites make the known error itself unsure, and five of them are complex ions, which we calculated in salts of our own choice."]}, "run_times": {"this_property": ["r²SCAN single point with electric field gradients (32 atoms, 240 k-points, spin-polarised): 11 min on 16 vCPUs (Intel Xeon).", "r²SCAN single point with electric field gradients on a coarser k-mesh as a check (32 atoms, 135 k-points, spin-polarised): 6.6 min on 16 vCPUs (Intel Xeon).", "r²SCAN single point (32 atoms, 384 k-points, spin-polarised): 19 min on 16 vCPUs (Intel Xeon).", "Together these used 9.7 vCPU-hours."]}}